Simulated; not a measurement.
{"material": "amorphous SiO₂/largely crystalline HfO₂ with an oxide layer of 50% Hg and 50% Sc", "family": "dipole layers between amorphous silica and largely crystalline hafnia", "design": {"dopant": "Sc", "codopant": "Hg", "share": 50}, "added_cations_1e14_per_cm2": {"Hg": 3.63, "Sc": 3.63}, "method": "Learned potentials made this structure. NEP89 quenched the two films, and PET-MAD relaxed them, and then, with every mass set to 25 u, melted the middle of the stack at 5000 K, held it at 3200 K for 4.5 ps, cooled it to 1400 K in 9 ps and then to 100 K, and relaxed it. r²SCAN at 500 eV (PAW, Γ point, dipole correction) then relaxed it for up to 12 steps, towards 0.12 eV/Å. Atoms tagged 0 stayed where the potentials put them, and those tagged 2 moved as one body. The undoped stacks' and crystalline oxides' values were calculated beforehand in the DFT code, with the same PAW files. A threshold shift is the vacuum step of a blank, which is the same stack with a layer of HfO₂, less this stack's.", "check_against_measurements": "This method missed its check: for six elements, differences between mean shifts were 0.32 V off, where 0.25 was allowed and predicting no change gives 0.44. That supports a large change's direction, and not its size. The other quantities are unchecked. No measured shift was compared for Hg. Measured with Sc alone, in other stacks: −0.05 V for a whole film of its oxide, with fixed charge taken out (Adachi et al., ECS Transactions 11(4), 157, 2007).", "limits": "There is no silicon channel, gate metal or fixed charge, and the layer was put at the interface by hand. The potentials have no explicit long-range electrostatics. PET-MAD's energies favour large dipoles more than r²SCAN's do, so it probably exaggerates differences between layers. The slab's free faces can set its gap. The melt's height is fixed by an assumed volume for each oxide, which the added thickness mostly repeats.", "note": "This is one small glass. Its step scatters from glass to glass by 0.6 to 1.2 V, depending on the layer, so only the mean of many is a prediction. A state's shares are as the DFT code divides it among the atoms, and another division would give other shares.", "zero_of_the_shifts": "The blank only adds HfO₂ to HfO₂, which should shift nothing, yet its vacuum step lies 0.26 ± 0.05 V from that of the stack with no layer, for an unknown cause. So the zero of these shifts is unsure by about that much, and those from the blank were mostly more negative than the measured ones.", "r2SCAN": {"vacuum_step_hafnia_less_silica_eV": -1.138, "slab_gap_eV": 3.349, "highest_filled_state_shares": {"Si": 0.0, "O": 0.92, "Hf": 0.04, "Sc": 0.0, "Hg": 0.03}, "lowest_empty_state_shares": {"Si": 0.04, "O": 0.52, "Hf": 0.06, "Sc": 0.05, "Hg": 0.34}, "threshold_shift_V": -0.489, "largest_force_left_eV_per_angstrom": 0.27, "dopants": {"Hg": {"effective_coordination_number": 2.1, "oxygen_bond_angstrom": 2.015, "share_of_its_oxygens_on_Si": 0.38, "share_of_its_oxygens_on_Hf": 0.62}, "Sc": {"effective_coordination_number": 4.46, "oxygen_bond_angstrom": 2.056, "share_of_its_oxygens_on_Si": 0.41, "share_of_its_oxygens_on_Hf": 0.65}}, "Si_O_Si_bridges": 40, "oxygens_on_one_Si": 16, "O_O_bonds": 0}, "structure_from_the_learned_potentials": {"cell_angstrom": [10.5, 10.5, 29.0], "elements": "Si Si O O Si O O Si O Si Si Si O O O O Si Si O O O O Si O O O O O Si O Si O O O O O Si O Si O Si O O O O O O O O O Si O Si Si Si Si O Si O O O O O Si Si O O O O O O Si O O O O O O Hf O O O O O Hf O O Hf O Hf O O Hf O O O Hf Hf O Hf Hf O O Hf O O O O Hf Hf O Hf Hf Hf O O O O Hf O O O O O O O Hf O Hf Hf O O Hf O O O O Hf Hf Hf O Hf O O Sc Hg Sc O O O O O O Hg O O Sc Hg O O Sc Hg", "tags": "100111101110010111010010101001011010100111000111111010001110000100111010112212212112222221111121121222211212222121211112221111112122212121211122111111111111111111", "positions_angstrom": [[0.434, 5.733, 14.947], [10.06, 7.42, 6.337], [2.42, 7.739, 7.476], [3.681, 7.931, 9.746], [0.204, 9.011, 11.16], [0.612, 3.506, 9.436], [5.341, 2.25, 14.105], [6.4, 3.985, 6.884], [5.868, 10.278, 10.91], [1.986, 0.367, 12.263], [9.02, 1.088, 11.751], [7.18, 6.887, 6.031], [9.618, 8.591, 7.389], [3.472, 0.85, 12.778], [2.889, 2.609, 8.4], [8.33, 6.04, 12.439], [10.171, 3.656, 10.711], [7.234, 4.266, 9.693], [6.654, 5.325, 5.941], [8.699, 4.115, 10.302], [2.307, 5.9, 5.68], [6.117, 7.909, 5.3], [3.73, 2.132, 13.735], [0.992, 3.598, 6.874], [4.056, 4.626, 9.982], [8.722, 7.001, 5.471], [1.552, 9.261, 12.074], [6.251, 1.048, 8.448], [8.091, 9.01, 7.754], [3.405, 3.505, 12.93], [3.432, 8.661, 8.326], [1.94, 0.833, 10.682], [2.449, 8.761, 14.573], [0.709, 1.144, 8.321], [6.253, 3.113, 10.227], [4.889, 4.062, 7.453], [6.853, 6.264, 11.842], [2.571, 5.163, 8.154], [4.986, 8.916, 5.925], [0.195, 6.587, 13.559], [1.546, 0.119, 9.256], [0.173, 4.892, 11.637], [0.806, 8.001, 5.433], [0.138, 6.085, 7.098], [6.625, 2.439, 6.302], [4.897, 0.363, 19.401], [8.024, 1.194, 10.472], [5.606, 5.529, 12.62], [8.214, 1.365, 13.113], [6.701, 5.724, 10.296], [5.84, 9.251, 12.199], [2.778, 10.134, 8.318], [9.942, 6.222, 12.186], [1.266, 2.675, 8.209], [3.678, 4.028, 8.52], [6.469, 0.862, 6.823], [4.322, 8.889, 12.624], [3.47, 7.97, 13.633], [9.457, 1.368, 15.534], [7.447, 4.266, 8.083], [7.717, 10.283, 6.767], [4.834, 8.659, 7.532], [3.55, 8.438, 5.239], [6.911, 0.276, 9.745], [1.484, 5.181, 6.928], [7.299, 7.582, 7.517], [10.111, 2.261, 11.515], [7.747, 9.466, 9.252], [0.59, 9.365, 9.638], [5.354, 0.035, 5.898], [6.59, 9.776, 13.491], [2.321, 7.546, 5.861], [1.177, 5.809, 19.271], [1.362, 10.39, 16.799], [3.688, 4.354, 23.71], [6.133, 7.848, 23.758], [4.681, 8.365, 17.808], [6.453, 6.096, 21.946], [7.57, 0.848, 22.226], [2.99, 2.144, 15.174], [3.732, 6.093, 21.75], [9.356, 0.94, 18.783], [7.26, 3.784, 16.364], [8.987, 9.596, 21.749], [7.57, 4.347, 22.232], [8.941, 7.848, 23.707], [3.687, 0.849, 23.701], [2.321, 7.845, 22.227], [6.128, 0.843, 23.751], [5.644, 2.626, 16.394], [3.907, 2.656, 17.619], [6.597, 0.964, 16.09], [8.517, 9.532, 19.398], [6.846, 6.438, 16.549], [8.934, 0.85, 23.702], [4.383, 7.128, 14.758], [3.907, 5.174, 13.842], [10.235, 6.096, 23.335], [3.241, 7.865, 20.045], [2.321, 4.347, 22.232], [4.986, 9.594, 23.329], [6.452, 2.598, 21.944], [1.207, 9.596, 21.948], [9.925, 6.332, 19.802], [4.6, 4.512, 15.649], [6.132, 4.343, 23.761], [2.55, 1.134, 20.045], [8.98, 2.601, 21.749], [4.984, 6.094, 23.337], [2.318, 0.848, 22.23], [3.731, 2.604, 21.751], [3.176, 5.932, 19.362], [7.573, 7.846, 22.231], [4.178, 2.278, 19.572], [1.202, 6.095, 21.94], [8.216, 9.086, 17.566], [1.032, 0.904, 13.445], [6.933, 8.28, 20.011], [8.104, 2.454, 19.584], [8.939, 4.354, 23.707], [3.734, 9.594, 21.745], [1.201, 2.596, 21.94], [7.429, 0.672, 20.207], [5.318, 5.678, 18.582], [3.11, 4.071, 20.004], [8.719, 6.258, 18.266], [4.985, 9.021, 19.903], [6.423, 7.811, 11.667], [10.234, 9.595, 23.337], [7.173, 4.967, 18.162], [0.883, 7.844, 23.757], [0.877, 0.848, 23.759], [4.983, 2.596, 23.336], [6.291, 2.836, 18.609], [0.882, 4.344, 23.758], [7.729, 4.434, 20.152], [3.69, 7.847, 23.7], [7.856, 0.2, 14.748], [10.232, 2.597, 23.334], [4.883, 6.608, 16.732], [10.026, 8.23, 19.764], [9.341, 3.194, 16.264], [6.457, 9.595, 21.938], [8.98, 6.098, 21.749], [2.632, 3.931, 16.543], [3.01, 9.39, 17.232], [1.089, 1.274, 15.43], [0.017, 6.766, 16.109], [8.856, 8.951, 14.944], [9.858, 4.522, 14.921], [0.865, 2.964, 16.637], [9.021, 3.57, 18.19], [1.991, 5.163, 14.903], [6.083, 2.677, 12.173], [9.61, 10.067, 11.74], [10.161, 7.502, 11.222], [8.612, 7.523, 16.54], [0.814, 1.08, 19.09], [3.089, 6.668, 12.642], [3.069, 5.811, 17.364], [4.165, 6.374, 10.757], [0.394, 8.897, 14.673]]}, "structure_after_r2SCAN": {"cell_angstrom": [10.5, 10.5, 29.0], "elements": "Si Si O O Si O O Si O Si Si Si O O O O Si Si O O O O Si O O O O O Si O Si O O O O O Si O Si O Si O O O O O O O O O Si O Si Si Si Si O Si O O O O O Si Si O O O O O O Si O O O O O O Hf O O O O O Hf O O Hf O Hf O O Hf O O O Hf Hf O Hf Hf O O Hf O O O O Hf Hf O Hf Hf Hf O O O O Hf O O O O O O O Hf O Hf Hf O O Hf O O O O Hf Hf Hf O Hf O O Sc Hg Sc O O O O O O Hg O O Sc Hg O O Sc Hg", "tags": "100111101110010111010010101001011010100111000111111010001110000100111010112212212112222221111121121222211212222121211112221111112122212121211122111111111111111111", "positions_angstrom": [[0.549, 5.662, 14.938], [10.06, 7.42, 6.337], [2.42, 7.739, 7.476], [3.692, 7.95, 9.75], [0.249, 9.029, 11.181], [0.644, 3.517, 9.435], [5.488, 2.191, 13.952], [6.4, 3.985, 6.884], [5.922, 10.305, 10.923], [2.102, 0.37, 12.217], [9.067, 1.102, 11.767], [7.18, 6.887, 6.031], [9.618, 8.591, 7.389], [3.635, 0.767, 12.685], [2.889, 2.609, 8.4], [8.384, 5.992, 12.431], [10.212, 3.664, 10.712], [7.287, 4.301, 9.68], [6.654, 5.325, 5.941], [8.74, 4.103, 10.293], [2.307, 5.9, 5.68], [6.117, 7.909, 5.3], [3.846, 2.042, 13.659], [0.992, 3.598, 6.874], [4.069, 4.633, 9.98], [8.722, 7.001, 5.471], [1.619, 9.284, 12.052], [6.251, 1.048, 8.448], [8.091, 9.01, 7.754], [3.466, 3.436, 12.934], [3.432, 8.661, 8.326], [1.996, 0.855, 10.65], [2.587, 8.846, 14.494], [0.709, 1.144, 8.321], [6.286, 3.144, 10.158], [4.889, 4.062, 7.453], [6.932, 6.314, 11.793], [2.571, 5.163, 8.154], [4.986, 8.916, 5.925], [0.287, 6.527, 13.563], [1.554, 0.126, 9.25], [0.224, 4.904, 11.616], [0.806, 8.001, 5.433], [0.138, 6.085, 7.098], [6.625, 2.439, 6.302], [5.391, 0.283, 19.278], [8.066, 1.204, 10.481], [5.607, 5.652, 12.511], [8.293, 1.348, 13.152], [6.785, 5.765, 10.252], [5.969, 9.243, 12.18], [2.778, 10.134, 8.318], [9.993, 6.218, 12.2], [1.266, 2.675, 8.209], [3.678, 4.028, 8.52], [6.469, 0.862, 6.823], [4.475, 8.749, 12.559], [3.578, 7.944, 13.625], [9.658, 1.197, 15.493], [7.447, 4.266, 8.083], [7.717, 10.283, 6.767], [4.834, 8.659, 7.532], [3.55, 8.438, 5.239], [6.946, 0.293, 9.742], [1.484, 5.181, 6.928], [7.299, 7.582, 7.517], [10.15, 2.277, 11.524], [7.776, 9.482, 9.249], [0.602, 9.376, 9.648], [5.354, 0.035, 5.898], [6.668, 9.764, 13.501], [2.321, 7.546, 5.861], [1.431, 5.494, 19.308], [1.637, 10.341, 16.816], [4.438, 4.184, 23.765], [6.883, 7.678, 23.812], [4.879, 8.228, 17.722], [7.203, 5.926, 22.0], [8.32, 0.678, 22.28], [3.323, 1.994, 15.205], [4.482, 5.923, 21.804], [9.905, 0.778, 18.875], [7.332, 3.545, 16.378], [9.736, 9.426, 21.804], [8.32, 4.177, 22.286], [9.69, 7.678, 23.761], [4.437, 0.679, 23.756], [3.071, 7.675, 22.282], [6.878, 0.674, 23.805], [5.691, 2.461, 16.048], [4.328, 2.634, 17.594], [6.715, 0.816, 16.0], [8.833, 9.39, 19.314], [7.025, 6.257, 16.475], [9.684, 0.68, 23.757], [4.436, 7.075, 14.762], [3.92, 5.151, 13.794], [10.984, 5.926, 23.389], [3.578, 7.677, 20.107], [3.071, 4.177, 22.286], [5.736, 9.424, 23.384], [7.202, 2.428, 21.998], [1.956, 9.427, 22.002], [10.114, 5.942, 19.708], [4.719, 4.476, 15.527], [6.882, 4.173, 23.816], [3.127, 0.947, 20.116], [9.73, 2.431, 21.804], [5.734, 5.925, 23.392], [3.068, 0.678, 22.285], [4.481, 2.434, 21.806], [3.423, 5.763, 19.407], [8.323, 7.676, 22.286], [4.762, 2.203, 19.569], [1.952, 5.926, 21.995], [8.541, 9.038, 17.455], [1.248, 1.008, 13.415], [7.146, 8.273, 19.814], [8.658, 2.326, 19.685], [9.688, 4.184, 23.762], [4.484, 9.424, 21.8], [1.951, 2.427, 21.995], [7.952, 0.562, 20.258], [5.557, 5.54, 18.544], [3.566, 3.926, 20.1], [8.929, 5.992, 18.101], [5.292, 8.927, 19.764], [6.696, 7.894, 11.624], [10.983, 9.426, 23.391], [7.377, 4.731, 18.156], [1.633, 7.674, 23.812], [1.627, 0.678, 23.814], [5.733, 2.427, 23.391], [6.711, 2.863, 19.09], [1.631, 4.174, 23.812], [8.535, 4.391, 20.173], [4.44, 7.677, 23.754], [8.04, 0.05, 14.731], [10.982, 2.427, 23.389], [5.092, 6.445, 16.69], [10.06, 7.875, 19.745], [9.487, 3.044, 16.151], [7.207, 9.425, 21.992], [9.73, 5.928, 21.804], [2.835, 3.846, 16.557], [3.252, 9.297, 17.173], [1.304, 1.17, 15.431], [0.227, 6.714, 16.102], [9.002, 8.771, 14.836], [9.926, 4.497, 14.909], [1.042, 2.905, 16.475], [9.244, 3.312, 18.059], [2.098, 5.073, 14.897], [6.163, 2.677, 12.066], [9.672, 10.09, 11.775], [10.202, 7.524, 11.27], [8.785, 7.36, 16.526], [1.317, 0.884, 19.339], [3.086, 6.664, 12.656], [3.287, 5.644, 17.403], [4.158, 6.385, 10.766], [0.542, 8.82, 14.696]]}, "run_times": ["melt and quench of 2 cells with the learned potential PET-MAD, 64 runs (162 atoms): 2,800 to 8,957 s each on 4 vCPUs (AMD EPYC, Intel Xeon).", "r²SCAN relaxation, 122 runs (162 atoms): 133 to 1,452 s each on 16 vCPUs (AMD EPYC, Intel Xeon).", "HSE06 single point, 2 runs (162 atoms): 422 to 810 s each on 16 vCPUs (AMD EPYC, Intel Xeon)."]}